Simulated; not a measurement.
{"formula": "MnP4", "space_group": "Cc", "property": "point defect", "of": {"defect": "Si on P's site", "site": ["P", "4a", 0.0303, 0.4183, 0.7624]}, "method": {"name": "r²SCAN supercell at one k-point, searched from several starting structures in PBEsol, corrected for its size, and set against HSE06's band edges", "program": "VASP 6.6.1, with our DFT code for the band edges and the permittivity, and pydefect 0.10.1 for the correction", "known_error": "Twenty-four acceptors' levels were 0.26 eV from measured ones on average, and mostly too deep; formation energies were 0.5 eV off for Schottky and Frenkel pairs, nearly all in halides, and a like calculation of neutral oxygen vacancies was 0.8 eV off."}, "caution": "Some of these results are doubtful; see the notes after them.", "values": {"host_band_gap_eV": 1.72, "stable_charges": [0, -1], "transition_levels": [{"charges": "0/-1", "above_valence_band_eV": 0.04, "below_conduction_band_eV": 1.68, "kind": "probably a shallow acceptor"}], "formation_energy_with_fermi_level_at_valence_band_top_eV": {"0": 1.23, "-1": 1.27}, "formation_energy_with_fermi_level_in_mid_gap_eV": 0.41, "growth_for_these_energies": {"favours_the_defect": "most", "chemical_potentials_from_elements_at_0_K_eV": {"Si": -0.18, "P": -0.18}, "in_equilibrium_with": ["solid SiP from the Materials Project", "solid MnSiP₂ from the Materials Project"]}, "unpaired_electrons": {"0": 1, "-1": 0}}, "structure": {"cell": {"a": 5.096, "b": 10.503, "c": 10.859, "beta": 93.82}, "sites": [["Mn", "4a", 0, 0.1, 0], ["Mn", "4a", 0.2184, 0.2278, 0.2217], ["P", "4a", 0.0186, 0.1156, 0.7875], ["P", "4a", 0.0303, 0.4183, 0.7624], ["P", "4a", 0.1873, 0.4498, 0.9573], ["P", "4a", 0.1951, 0.2467, 0.4405], ["P", "4a", 0.2885, 0.0555, 0.5215], ["P", "4a", 0.3033, 0.2533, 0.021], ["P", "4a", 0.4135, 0.1199, 0.7113], ["P", "4a", 0.425, 0.4276, 0.6966]], "relaxed_in": "r²SCAN", "starting_structure": "a calculated one from the Materials Project"}, "ground_state": {"method": "r²SCAN", "program": "our DFT code", "energy_above_hull_meV_per_atom": 0, "magnetic_order": "none"}, "notes_on_the_results": {"notes": ["Charges from +1 to −1 were calculated, in a supercell of 80 atoms whose images lie 10.2 Å apart. There, at one mean-value k-point, away from Γ, VASP relaxed ten defect structures with PBEsol, and then, with r²SCAN, the best at each charge that the defect held. A relaxation stops, often at its first step in the second functional, once it is predicted to gain under 4 meV more in the first or 8 meV in the second, and that gain is counted. One that runs out of steps may have up to 50 meV left. The size correction (after Kumagai and Oba) uses a static permittivity of 20 to 23 by axis. Of three sites it is on the one that is lowest at a charge of −1, by 0.14 and 0.14 eV in PBEsol. Its other charges were started only there, and on another site its levels may differ. Of the eight sites that P has, only three were calculated.", "Aligned by the mean electrostatic potential, HSE06's valence-band top lies 0.72 eV below r²SCAN's, and its conduction-band bottom 0.25 eV above r²SCAN's, whose gap is 0.75 eV with the supercell's settings. Unless it is said below, a deep level stays put while those edges move, so its depth changes by that edge's shift.", "At a charge of 0 the hole has a wide orbital made of the band's own states, so that hole's energy is counted from the valence-band top, and moves with it from r²SCAN to HSE06.", "At a charge of −1, it has 3 P at 2.21 to 2.28 Å and 1 Mn at 2.26 Å, where P had 3 P at 2.18 to 2.26 Å and 1 Mn at 2.23 Å. At a charge of 0, with one unpaired electron and 53% of the atoms' spin on four Mn, it has 3 P at 2.21 to 2.28 Å and 1 Mn at 2.25 Å, where P had 3 P at 2.18 to 2.26 Å and 1 Mn at 2.23 Å.", "With the Fermi level less than 0.45 eV below the conduction-band bottom its energy is below zero, so it would form until it had pushed the Fermi level back.", "The level (0/−1) is probably shallow, since nearly all of its depth is the correction for the cell's size. Only the nearest neighbours are listed, so longer bonds may be left out.", "Another form of this crystal is 1 meV per atom lower, so this one may be unstable to a distortion that this supercell can't hold.", "The remaining notes are on the crystal's structure and ground state.", "At its size, the gap in r²SCAN is typically 20 to 40% too narrow, by our tests, and can be under half the real one."]}, "run_times": {"this_property": ["Our DFT code, r²SCAN single point (20 atoms, 40 k-points): 15 s on 4 vCPUs (Intel Xeon 6975P-C).", "Our DFT code, HSE06 single point with band energies (20 atoms, 75 k-points, bands at 4 k-points): 14 min on 16 vCPUs (Intel Xeon).", "Our DFT code, r²SCAN single point with band energies (20 atoms, 75 k-points, bands at 4 k-points): 18 s on 4 vCPUs (Intel Xeon 6975P-C).", "Our DFT code, r²SCAN DFPT Γ-point phonons, permittivity and Born charges with their ground state (20 atoms, 144 k-points, further k-points of its own for the field's response): 8 s on one H100 GPU.", "pydefect, finite-size charge corrections, 9 runs: 2 to 4 s each on 4 vCPUs (AMD EPYC), summing to 27 s.", "Its runs, timed or not, include those on the perfect crystal, and any on an element, but not those behind its hull of competing phases."]}}